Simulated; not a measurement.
{"formula": "Cs3LiIrO4", "space_group": "C2/c", "property": "effective masses", "method": {"name": "r²SCAN without spin–orbit coupling or phonons, as the bare bands' conductivity masses, averaged over each edge's carriers at 300 K", "program": "The DFT code and BoltzTraP2 26.3.1"}, "notes": ["A carrier's mass is the harmonic mean over directions.", "The distance to the next band is the least at one k-point, among the states within 0.1 eV of the edge.", "Spin–orbit coupling on its heavy atoms can change the masses markedly.", "The moments are held in their order, which a real crystal may have lost at 300 K. Another order, even of nearly the same energy, can halve or double a heavy mass.", "Values are capped at 50 mₑ. A heavier mass is only rough, and the interpolation's noise can make it far too light.", "Coordinates of k are in the reciprocal axes of the conventional cell.", "The remaining notes are on the crystal's structure and ground state.", "With spin–orbit coupling a gap in r²SCAN is usually too narrow, so it needn't be nearer the real one than the gap without.", "The magnetic orders were compared without spin–orbit coupling, which is strong on Ir, and can change which is lowest.", "r²SCAN can choose the wrong magnetic order, or give one to a crystal that really has none."], "caution": "Some of these results are doubtful; see the notes after them.", "structure": {"cell": {"a": 11.192, "b": 10.685, "c": 6.44, "beta": 106.14}, "sites": [["Cs", "4e", 0, 0.094, 0.25], ["Cs", "8f", 0.1567, 0.4114, 0.4736], ["Li", "4e", 0, 0.7681, 0.25], ["Ir", "4c", 0.25, 0.25, 0], ["O", "8f", 0.0943, 0.3185, 0.0141], ["O", "8f", 0.1579, 0.1451, 0.7683]], "relaxed_in": "r²SCAN", "starting_structure": "a calculated one from the Open Quantum Materials Database"}, "values": {"electron_mass_mₑ": 21, "electron_masses_by_direction_mₑ": {"at 21° from the normal to the ab plane": 17, "along b": 19, "at 5° from [10−1]": 31}, "electron_density_of_states_mass_mₑ": 18, "effective_density_of_conduction_states_at_300_K_per_cm3": 1.9e+21, "conduction_bottom_at": "near k = (0.2, 0.8, −0.35)", "distance_to_the_next_conduction_band_of_its_spin_eV": 0.0, "hole_mass_mₑ": 46, "hole_masses_by_direction_mₑ": {"at 18° from [101]": 26, "at 13° from [10−1]": 46, "along b": "over 50"}, "hole_density_of_states_mass_mₑ": 18, "effective_density_of_valence_states_at_300_K_per_cm3": 2e+21, "valence_top_at": "zone-boundary point k = (0.5, 0.5, 0)", "distance_to_the_next_valence_band_of_its_spin_eV": 0.38}, "ground_state": {"method": "r²SCAN", "program": "dft", "energy_above_hull_meV_per_atom": 0, "magnetic_order": "antiferromagnetic"}, "notes_on_the_results": {"notes": ["The conduction band comes within 0.02 eV of its bottom at a point near k = (0.11, 0.78, −0.33) too.", "Holes, whose edge lies at the zone-boundary point k = (0.5, 0.5, 0): 25.7 mₑ at 18° from [101], 45.6 at 13° from [10−1] and 210 along b, with a harmonic mean of 45.7. Their density-of-states mass, with all bands and valleys, is 18.3 mₑ. At the edge's own wavevector, the next band of its spin lies 0.44 eV lower. Among the states within 0.1 eV of the edge, that vertical distance falls to about 0.38 eV.", "HSE06 puts the conduction bottom at zone-boundary point k = (0.5, 0.5, −0.5), so the electrons' masses may differ from these.", "The gap of these bands, 1.20 eV, is well under HSE06's, 2.52, so their edges may be other states than the real ones, or have other shapes.", "The remaining notes are on the crystal's structure and ground state.", "Without a U, the gap in r²SCAN of a compound with moments on an open d shell can be several times too narrow."], "on_the_method": {"known_error": "We have no test on magnets or on bands as narrow as its electrons' and holes', whose masses depend strongly on the functional, and whose real carriers often hop as small polarons."}}, "run_times": {"this_property": ["r²SCAN single point with band energies, 6 runs (18 atoms, 120 k-points, spin-polarised): from 18 s (bands at 1 k-point) to 75 s (bands at 320 k-points) on 16 vCPUs, summing to 5.5 min.", "BoltzTraP2, band interpolation and Boltzmann transport (18 atoms, 12 bands, 438 irreducible k-points): 10 s on 4 vCPUs (AMD EPYC).", "Together these used 89 vCPU-minutes."]}}